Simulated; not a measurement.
{"formula": "CaPdAgGe2", "space_group": "I-4m2", "property": "surface energy and work function", "of": {"face": "(1 1 2)", "termination": "Ge, with CaPdAg at 0.62 Å beneath it as cut"}, "method": {"name": "r²SCAN on a slab", "program": "dft", "known_error": "In our r²SCAN tests, work functions were 0.2 eV too low on average and up to 0.7 (37 faces of 16 crystals), and five elements' mean surface energies within 21% of measurement; compounds' are untested."}, "notes": ["The surface stress is rough: in our test on one face of a metal, it went from 0.8 to 1.9 N/m with the mesh and the thickness.", "The cut breaks 10.8 Ca–Ge (3.30 Å), 5.4 Ag–Ge (2.57 Å), 5.4 Ca–Ag (3.38 Å), 5.4 Ca–Pd (3.38 Å), 5.4 Pd–Ag (3.06 Å) and 5.4 Pd–Ge (2.57 Å) bonds per nm², for the two new faces together.", "The slab is bare and stoichiometric. A learned potential (PET-OMat) chose its cut and starting positions, from which r²SCAN relaxed it. A reconstruction may have been missed, and no other thickness was tried."], "values": {"surface_energy_J_per_m2": 0.88, "work_function_eV": 4.25, "tensile_surface_stress_averaged_over_directions_N_per_m": 0.9, "outer_atoms_move_out_from_slab_middle_A": {"Ge": 0.11}}, "structure": {"cell": {"a": 4.33, "c": 10.39}, "sites": [["Ca", "2a", 0, 0, 0], ["Pd", "2c", 0, 0.5, 0.25], ["Ag", "2d", 0, 0.5, 0.75], ["Ge", "4e", 0, 0, 0.3826]], "relaxed_in": "r²SCAN", "starting_structure": "a calculated one from the Alexandria database", "slab": {"atoms": 30, "thickness_A": 15.8, "surface_cell": {"a": 6.03, "b": 6.12, "gamma": 90.0}}}, "ground_state": {"method": "r²SCAN", "program": "dft", "energy_above_hull_meV_per_atom": 44, "magnetic_order": "none"}, "run_times": {"this_property": ["The learned potential PET-OMat, first guess at the structure, which DFT may not use (5 atoms): 9 s on 4 vCPUs (AMD EPYC).", "The learned potential PET-OMat, screening and relaxations of candidate slabs, 4 runs (at most 112 atoms): from 36 s (1 face) to 2.3 min (12 faces) on 16 vCPUs, summing to 4.4 min.", "r²SCAN relaxation in a fixed cell, 5 runs (cell with vacuum): from 76 s (20 atoms, 81 k-points, 5 steps) to 3.0 min (40 atoms, 30 k-points, 5 steps) on 16 vCPUs (Intel Xeon), summing to 9.6 min.", "r²SCAN single point, 8 runs: from 23 s (10 atoms, 1,053 k-points) to 3.5 min (40 atoms, 63 k-points, cell with vacuum) on 16 vCPUs, summing to 12 min.", "r²SCAN single point, 2 runs (5 atoms): 2.5 min (2,873 k-points) and 3.1 min (2,025 k-points) on 4 vCPUs (Intel Xeon).", "Together these used 7.4 vCPU-hours.", "These runs were for 5 cuts of its faces together."]}}